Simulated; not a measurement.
{"formula": "InTeAt", "space_group": "P2_1/c", "property": "electric field gradients and quadrupole couplings", "method": {"name": "r²SCAN+rVV10", "program": "dft", "known_error": "In our tests on 74 crystals, 83 quadrupole couplings of various elements lay typically 10% from the measured ones, and within 25% four times in five, though small ones can be far off."}, "notes": ["The gradients are for atoms at rest. Vzz is the tensor's principal value of largest size. A coupling is the size of eQVzz/h, for the isotope's tabulated quadrupole moment Q (Stone, IAEA, INDC(NDS)-0833, 2021).", "Spin–orbit coupling is left out, which can move the gradients at and beside In, Te and At. In our tests it moved some heavy elements' by next to nothing, and Bi's in Bi₂Se₃ by over half.", "We haven't compared a gradient at At with measurement, so the known error doesn't cover it.", "The remaining notes are on the crystal's structure and ground state.", "Nearly all the compounds of At from which the hull is built are copies of like elements' compounds, so a missing competing phase is likelier than usual.", "Spin–orbit coupling, left out unless a result names it, is strong in At. In our r²SCAN tests it raised four astatides' formation energies by 0.2 eV per At atom, lowered KAtF₄'s by as much, and narrowed the astatides' gaps by up to 0.9 eV.", "The gap in r²SCAN+rVV10 is typically 20 to 30% too narrow, by our tests.", "With spin–orbit coupling a gap in r²SCAN+rVV10 is usually too narrow, so it needn't be nearer the real one than the gap without."], "caution": "Some of these results are doubtful; see the notes after them.", "structure": {"cell": {"a": 8.376, "b": 7.746, "c": 8.41, "beta": 117.16}, "sites": [["In", "4e", 0.0402, 0.1973, 0.3947], ["Te", "4e", 0.1804, 0.6424, 0.9318], ["At", "4e", 0.3488, 0.1111, 0.1127]], "relaxed_in": "r²SCAN+rVV10", "starting_structure": "a guess, made by putting other elements into another crystal's structure, with its cell estimated from like compounds, by learned potentials and a fit to DFT's volumes"}, "values": {"sites": {"In": {"Vzz_1e21_V_per_m2": 3.85, "asymmetry": 0.83, "Vzz_axis": "at 74° to its shortest bond (to Te)", "isotope": "115In", "quadrupole_coupling_size_MHz": 71.8, "highest_NQR_line_MHz": 11.3}, "Te": {"Vzz_1e21_V_per_m2": -16.0, "asymmetry": 0.61}, "At": {"Vzz_1e21_V_per_m2": 123, "asymmetry": 0.06}}}, "ground_state": {"method": "r²SCAN+rVV10", "program": "dft", "energy_above_hull_meV_per_atom": 0, "magnetic_order": "none"}, "notes_on_the_results": {"notes": ["By Löwdin's projections, In's p orbital along the axis of Vzz holds 0.55 electrons, and the two across it 0.57 each on average. These counts move charge from anions to cations, so they compare only between sites with like neighbours, and to about 0.03 electron. In our tests an imbalance of under 0.2 electron followed the gradient poorly.", "Where the asymmetry is near 1, Vzz's sign and axis say little."]}, "run_times": {"this_property": ["r²SCAN+rVV10 single point with electric field gradients (12 atoms, 90 k-points): 14 s on 16 vCPUs (Intel Xeon).", "r²SCAN+rVV10 single point (12 atoms, 90 k-points): 48 s on 16 vCPUs (Intel Xeon).", "Together these used 17 vCPU-minutes."]}}